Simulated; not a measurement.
{"formula": "TiPd2Au2", "space_group": "C2/m", "property": "electric field gradients and quadrupole couplings", "method": {"name": "r²SCAN", "program": "our DFT code", "known_error": "These runs use's own PAW data, which differ from the ground state's."}, "notes": ["The gradients are for atoms at rest. Vzz is the tensor's principal value of largest size. A coupling is the size of eQVzz/h, for the isotope's tabulated quadrupole moment Q (Stone, IAEA, INDC(NDS)-0833, 2021).", "Spin–orbit coupling is left out, which can move the gradients at and beside Au. In our tests it moved some heavy elements' by next to nothing, and Bi's in Bi₂Se₃ by over half."], "caution": "Some of these results are doubtful; see the notes after them.", "structure": {"cell": {"a": 8.945, "b": 3.88, "c": 6.342, "beta": 133.84}, "sites": [["Ti", "2a", 0, 0, 0], ["Pd", "4i", 0.4002, 0, 0.1893], ["Au", "4i", 0.2019, 0, 0.6051]], "relaxed_in": "r²SCAN", "starting_structure": "a guess, made by putting other elements into another crystal's structure, and relaxing or resizing it with learned potentials"}, "values": {"sites": {"Ti": {"Vzz_1e21_V_per_m2": 1.23, "asymmetry": 0.79, "isotope": "49Ti", "quadrupole_coupling_size_MHz": 7.33, "highest_NQR_line_MHz": 1.47}, "Pd": {"Vzz_1e21_V_per_m2": -4.76, "asymmetry": 0.76, "isotope": "105Pd", "quadrupole_coupling_size_MHz": 76.0, "highest_NQR_line_MHz": 20.9}, "Au": {"Vzz_1e21_V_per_m2": -6.77, "asymmetry": 0.26, "Vzz_axis": "at 47° to its shortest bond (to Pd)", "isotope": "197Au", "quadrupole_coupling_size_MHz": 89.5, "highest_NQR_line_MHz": 45.3}}}, "ground_state": {"method": "r²SCAN", "program": "our DFT code", "energy_above_hull_meV_per_atom": 0, "magnetic_order": "none"}, "notes_on_the_results": {"notes": ["By Löwdin's projections in our DFT code, Au's d orbitals hold 9.65 electrons, and dxy + dx²−y² − (dxz + dyz)/2 − dz² is −0.02, with z along the axis of Vzz. These counts move charge from anions to cations, so they compare only between sites with like neighbours, and to about 0.03 electron. A positive imbalance makes Vzz more positive, but uneven p orbitals, which aren't counted, often outweigh it.", "The gradient at Pd is what is left of large parts that cancel. In our repeats of gradients over 0.3 × 10²¹ V/m² that passed our other checks, our DFT code's and VASP's sizes differed by over a quarter at 3 of 36 sites of Pd.", "The gradient at Au is less sure than the known error says. Those of linear gold(I) were 11 to 38% too small, and those of square-planar gold(III) up to 1.9 mm/s off, most of all where the measured one is near zero.", "At Ti and Pd, a coarser mesh of k-points may change the gradient by up to a quarter, or by 0.04 × 10²¹ V/m² where it is small."]}, "run_times": {"this_property": ["Our DFT code, r²SCAN single point with electric field gradients (5 atoms, 4,860 k-points): 83 s on 4 vCPUs (Intel Xeon).", "Our DFT code, r²SCAN single point with electric field gradients on a coarser k-mesh as a check (5 atoms, 2,400 k-points): 41 s on 4 vCPUs (Intel Xeon).", "Our DFT code, r²SCAN single point (5 atoms, 1,215 k-points): 39 s on 4 vCPUs (AMD EPYC).", "Together these used 11 vCPU-minutes."]}}